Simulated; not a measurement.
{"formula": "PoO2", "space_group": "Fm-3m", "property": "a calculation that gave no result", "of": {"calculation": "the study of a defect", "settings": {"put": "Yb", "on": "Po", "light": true}}, "method": {"name": "the study of a defect, for the crystal as relaxed in r²SCAN", "program": "VASP 6.6.1"}, "notes": ["The remaining notes are on the crystal's structure and ground state.", "A real form can lie above another if it is made at high pressure or temperature. DFT can also misrank two forms, as r²SCAN puts rutile above anatase, and hcp Co above bcc.", "Nearly all the compounds of Po from which the hull is built are copies of like elements' compounds, so a missing competing phase is likelier than usual.", "Without spin–orbit coupling, the gap in r²SCAN of a compound of Pb, Bi or Po can be far wider than the real one, as it is in PbTe and Bi₂Te₃.", "With spin–orbit coupling a gap in r²SCAN is usually too narrow, so it needn't be nearer the real one than the gap without."], "caution": "The crystal's structure or ground state is in some doubt; see the notes after the results.", "structure": {"cell": {"a": 5.453}, "sites": [["Po", "4a", 0, 0, 0], ["O", "8c", 0.25, 0.25, 0.25]], "relaxed_in": "r²SCAN", "starting_structure": "a measured one from the Crystallography Open Database"}, "ground_state": {"method": "r²SCAN", "program": "our DFT code", "energy_above_hull_meV_per_atom": 73, "magnetic_order": "none"}, "notes_on_the_results": {"notes": ["Its levels aren't settled, since at a charge of 0 and −2 a run didn't finish or didn't settle.", "The remaining notes are on the crystal's structure and ground state.", "Its volume ends 9% smaller than in the measured structure from which it began, which is beyond the usual error.", "The crystal lies 73 meV per atom above another structure of this formula, one built by analogy with a form of TeO₂, in space group Pbca."]}, "run_times": {"this_calculation": ["Our DFT code, r²SCAN single point (3 atoms, 6×6×6 k-mesh): 2 s on 4 vCPUs (AMD EPYC).", "Our DFT code, HSE06 single point with band energies (3 atoms, 6×6×6 k-mesh, bands at 2 k-points): 9 s on 16 vCPUs (AMD EPYC).", "Our DFT code, r²SCAN single point with band energies (3 atoms, 432 k-points, bands at 4 k-points): 2 s on 4 vCPUs (AMD EPYC).", "Our DFT code, r²SCAN DFPT Γ-point phonons, permittivity and Born charges with their ground state (3 atoms, 6×6×6 k-mesh, 6×6×6 k-mesh for the field's response in a reduced basis, 10×10×10 k-mesh for the sum of the electric susceptibility): 22 s on 4 vCPUs (Intel Xeon 6975P-C).", "Our DFT code, r²SCAN DFPT Γ-point phonons with their ground state (3 atoms, 1,024 k-points): 1.9 min on 4 vCPUs (AMD EPYC 7R43)."]}}